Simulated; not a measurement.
{"formula": "BaSrRuO4", "space_group": "I4mm", "property": "magnetic ordering temperature, exchange couplings and magnons", "method": {"name": "r²SCAN linear response, with a classical Monte Carlo", "program": "The DFT code and UppASD 6.0.2"}, "notes": ["These values belong to the calculated collinear order, which may well not be the real one, and another order would have others.", "The spins are turned slightly, with all the electrons free to relax, and the energy is mapped on E = −Σ J e·e over pairs of unit vectors, so a positive J favours parallel spins.", "The model leaves out anisotropy, which can hold a collinear order against a small gain.", "The Curie–Weiss temperature is much rougher than an ordering temperature, and can have the wrong sign where couplings compete.", "A coupling's neighbours are the number of such pairs that an atom of its first site has, on average.", "An element's sites are numbered as they come in the structure.", "The remaining notes are on the crystal's structure and ground state.", "Without a U, r²SCAN can turn an insulating oxide or halide with moments into a metal.", "r²SCAN can give a metal moments that are too large, or that the real one lacks, and can choose the wrong order."], "caution": "Some of these results are doubtful; see the notes after them.", "structure": {"cell": {"a": 3.945, "c": 13.063}, "sites": [["Ba", "2a", 0, 0, 0], ["Sr", "2a", 0, 0, 0.291], ["Ru", "2a", 0, 0, 0.649], ["O", "2a", 0, 0, 0.4887], ["O", "2a", 0, 0, 0.8041], ["O", "4b", 0, 0.5, 0.1534]], "relaxed_in": "r²SCAN", "starting_structure": "a calculated one, made by putting other elements into a structure from the Materials Project or the Crystallography Open Database and relaxing it with the learned potential PET-OMat"}, "values": {"curie_temperature_K": null, "mean_field_temperature_K": null, "curie_weiss_temperature_K": 380, "model_keeps_the_order": false, "magnon_bandwidth_meV": null, "mean_spins_with_what_they_induce_μB": {"Ru": 2.01}, "chief_couplings": [{"pair": "Ru–Ru", "distance_Å": 3.94, "neighbours": 4, "J_meV": 43.9}, {"pair": "Ru–Ru", "distance_Å": 5.58, "neighbours": 4, "J_meV": -8.8}, {"pair": "Ru–Ru", "distance_Å": 7.1, "neighbours": 8, "J_meV": 0.31}, {"pair": "Ru–Ru", "distance_Å": 7.89, "neighbours": 4, "J_meV": -16.4}, {"pair": "Ru–Ru", "distance_Å": 8.82, "neighbours": 8, "J_meV": 2.5}]}, "ground_state": {"method": "r²SCAN", "program": "dft", "energy_above_hull_meV_per_atom": 19, "magnetic_order": "ferromagnetic", "kind_of_order_is_decided_in_this_method": false}, "notes_on_the_results": {"notes": ["An oxide or a halide without a gap is often a false metal, whose couplings can be far from the real crystal's.", "In this calculation it is a metal. The moment on O3 (0.22 μB) counts as induced, and not as a spin. Induced moments are by Hirshfeld's partitioning.", "All of one atom's couplings add up to: Ru +98.2 meV. The model fades them out between 12 and 24 Å, and each sum is of the faded ones, though the chief couplings are given whole.", "Cooled in UppASD, the model ends in a spiral with a period of about 20 Å, 4.3 meV per spin below this order. That gain is 8.0% of the cooled state's energy. In that state the Ru–Ru pairs at 3.94 Å that are parallel in this order have a mean cosine of +0.62, and the Ru–Ru pairs at 7.89 Å that are parallel in this order have a mean cosine of −0.22.", "In a classical Monte Carlo (UppASD) the cooled state orders at 85 K, against 408 K in mean field. Since that state isn't the collinear order that was calculated, neither of its temperatures is given as a value. Couplings from small turns may not hold so far from the calculated order, so they suggest only that turning some spins would lower it.", "The response is on a k-mesh of 1,125 points, with a smearing of 0.1 eV.", "A metal's distant couplings converge slowly. In our test on 142 metals of up to 16 atoms, by the force theorem, a k-mesh 1.5 times as fine, with the couplings faded out by 36 Å, changed the mean-field temperature by a median 1%. It changed those stiffnesses and magnon speeds that we would give as values by a median 3%, and one in ten by over 14%, and it reversed the order's stability against small turns in 9 of the metals.", "The remaining notes are on the crystal's structure and ground state.", "The magnetic order is undecided, since the lowest states are too close to rank with confidence.", "The Ru ions lie on a symmetry axis and, by a rough count from the net moment, may have their d level partly filled, and no run started from a Jahn–Teller distortion that alternates from ion to ion. So r²SCAN could have missed a gap that needs such a distortion, or an order of the orbitals or charges.", "The ground state leaves out spin–orbit coupling, which is strong on Ru, and can change or remove the moments, and with them the order and any gap."]}, "run_times": {"this_property": ["r²SCAN single point (7 atoms, 147 k-points, spin-polarised, light settings): 9 s on 4 vCPUs (AMD EPYC).", "r²SCAN single point with exchange couplings (7 atoms, 1,125 k-points, spin-polarised): 10 min on 4 vCPUs (Intel Xeon).", "UppASD, classical Heisenberg Monte Carlo temperature scan with the model's ground state (1 spin and 293 couplings per cell, supercells of some thousands of spins): 5.6 min on 2 vCPUs (AMD EPYC).", "Together these used 52 vCPU-minutes."]}}